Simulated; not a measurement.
{"formula": "TaNb12Sb3", "space_group": "Pmmm", "property": "Mössbauer parameters", "of": {"nucleus": "121Sb"}, "method": {"name": "r²SCAN", "program": "dft", "known_error": "In our tests its isomer shifts missed 16 measured ones by 0.5 mm/s on average, and its quadrupole couplings missed 83 measured ones of various elements, three of them Sb's, by 10% in the median."}, "notes": ["The parameters are for atoms at rest. Velocities are for the γ ray of 37.13 keV. The coupling is eQVzz, for the ground level's tabulated quadrupole moment Q of −543 mb (Stone, IAEA, INDC(NDS)-0833, 2021). A site's number counts its element's sites in the structure's order.", "The isomer shift is against InSb, from the density at the nucleus by a straight line that is fitted to the measured shifts of 16 sites. In our tests that line put InSb itself at +0.47 mm/s, and not at zero. How well it ranks similar crystals hasn't been tested.", "Spin–orbit coupling is left out, which can move the gradients at and beside Ta and Sb. In our tests it moved some heavy elements' by next to nothing, and Bi's in Bi₂Se₃ by over half.", "Where the asymmetry is near 1, the signs and Vzz's axis say little."], "caution": "Some of these results are doubtful; see the notes after them.", "values": {"sites": {"Sb1": {"isomer_shift_mm_per_s": 3.21, "quadrupole_coupling_mm_per_s": 0.2, "Vzz_1e21_V_per_m2": -0.45, "asymmetry": 0.01, "Vzz_axis": "along b"}, "Sb2": {"isomer_shift_mm_per_s": 3.1, "quadrupole_coupling_mm_per_s": -0.25, "Vzz_1e21_V_per_m2": 0.58, "asymmetry": 0.86, "Vzz_axis": "along b"}}, "mean_isomer_shift_mm_per_s": 3.14}, "structure": {"cell": {"a": 5.282, "b": 5.287, "c": 10.555}, "sites": [["Ta", "1a", 0, 0, 0], ["Nb", "2k", 0.2435, 0.5, 0], ["Nb", "2l", 0.2519, 0.5, 0.5], ["Nb", "2s", 0.5, 0, 0.1209], ["Nb", "2s", 0.5, 0, 0.3742], ["Nb", "4u", 0, 0.2463, 0.2476], ["Sb", "1c", 0, 0, 0.5], ["Sb", "2t", 0.5, 0.5, 0.2496]], "relaxed_in": "r²SCAN", "starting_structure": "a guess, made by putting other elements into another crystal's structure, and relaxing or resizing it with learned potentials"}, "ground_state": {"method": "r²SCAN", "program": "dft", "energy_above_hull_meV_per_atom": 0, "magnetic_order": "none"}, "notes_on_the_results": {"notes": ["At Sb1, a coarser mesh of k-points changes the quadrupole coupling by 0.02 mm/s.", "By Löwdin's projections, Sb1's valence shell holds 1.35 s and 3.48 p electrons, of which the p orbital along the axis of Vzz holds 1.17 electrons, and the two across it 1.16 each on average; Sb2's valence shell holds 1.35 s and 3.48 p electrons, of which the p orbital along the axis of Vzz holds 1.16 electrons, and the two across it 1.16 each on average. These counts move charge from anions to cations, so they compare only between sites with like neighbours, and to about 0.03 electron. In our tests an imbalance of under 0.2 electron followed the gradient poorly. In a few test crystals an s electron was worth about −19 mm/s of shift, and a p electron +1."]}, "run_times": {"this_property": ["r²SCAN single point with electric field gradients, 2 runs (16 atoms): 12 s (294 k-points) and 17 s (648 k-points) on 16 vCPUs (AMD EPYC).", "r²SCAN single point (16 atoms, 294 k-points): 19 s on 16 vCPUs (AMD EPYC).", "Together these used 13 vCPU-minutes."]}}